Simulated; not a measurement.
{"formula": "Sr3Ca5Mn8O21", "space_group": "P1", "property": "band gap", "method": {"name": "HSE06, without phonons or spin–orbit coupling", "program": "dft", "known_error": "In our tests HSE06 and r²SCAN disagreed on which magnets are half-metals, as on Co₂MnSi and Co₂FeSi, and we have no test of one spin's gap against measurement."}, "notes": ["HSE06 exaggerates a metal's splitting of the spins, and can make a half-metal of one that really has no such gap, or no moments.", "The calculation keeps the crystal's symmetry, so it could miss a gap that needs orbitals or charges to order, or atoms to pair.", "The remaining notes are on the crystal's structure and ground state.", "r²SCAN+U can choose the wrong magnetic order, or give one to a crystal that really has none."], "caution": "The crystal's structure or ground state is in some doubt; see the notes after the results.", "structure": {"cell": {"a": 7.583, "b": 7.567, "c": 7.777, "alpha": 89.74, "beta": 87.43, "gamma": 90.68}, "sites": [["Sr", "1a", 0, 0, 0], ["Sr", "1a", 0.0157, 0.0058, 0.5099], ["Sr", "1a", 0.5213, 0.9898, 0.5066], ["Ca", "1a", 0.0156, 0.5218, 0.0108], ["Ca", "1a", 0.0124, 0.5066, 0.506], ["Ca", "1a", 0.5186, -0.0349, 0.0179], ["Ca", "1a", 0.5279, 0.4971, -0.0019], ["Ca", "1a", 0.5347, 0.5085, 0.4883], ["Mn", "1a", 0.2586, 0.7442, 0.764], ["Mn", "1a", 0.2683, 0.2577, 0.2692], ["Mn", "1a", 0.2753, 0.7433, 0.2578], ["Mn", "1a", 0.2899, 0.251, 0.7512], ["Mn", "1a", 0.7456, 0.2515, 0.7624], ["Mn", "1a", 0.759, 0.7476, 0.2519], ["Mn", "1a", 0.7637, 0.7463, 0.7544], ["Mn", "1a", 0.7761, 0.2574, 0.2501], ["O", "1a", 0.0109, 0.7051, 0.7459], ["O", "1a", 0.0242, 0.2098, 0.2451], ["O", "1a", 0.2276, 0.2893, 0.5277], ["O", "1a", 0.2722, 0.4857, 0.8214], ["O", "1a", 0.2145, 0.5037, 0.2339], ["O", "1a", 0.231, 0.7741, 0.0221], ["O", "1a", 0.268, 0.722, 0.5039], ["O", "1a", 0.2251, 0.0089, 0.7466], ["O", "1a", 0.2988, 0.0008, 0.2699], ["O", "1a", 0.4939, 0.217, 0.865], ["O", "1a", 0.5086, 0.7757, 0.7745], ["O", "1a", 0.5162, 0.7042, 0.2422], ["O", "1a", 0.5206, 0.3027, 0.2537], ["O", "1a", 0.7917, 0.0012, 0.7682], ["O", "1a", 0.7397, -0.0002, 0.2307], ["O", "1a", 0.7581, 0.2406, 0.5117], ["O", "1a", 0.7707, 0.7643, 0.4964], ["O", "1a", 0.7797, 0.7297, 0.0077], ["O", "1a", 0.7172, 0.4995, 0.7312], ["O", "1a", 0.8173, 0.2871, -0.0082], ["O", "1a", 0.8246, 0.5092, 0.2749]], "relaxed_in": "r²SCAN+U (U = 1.7 eV on Mn)", "starting_structure": "a calculated one from the Materials Project"}, "values": {"band_gap_eV": 0.0, "gap_of_one_spin_eV": 3.56, "sizes_of_the_largest_moments_within_atomic_spheres_μB": {"Mn": 3.29, "O": 0.13}}, "ground_state": {"method": "r²SCAN+U", "program": "dft", "energy_above_hull_meV_per_atom": 95, "band_gap_eV": 0.0, "magnetic_order": "ferromagnetic", "kind_of_order_is_decided_in_this_method": false}, "notes_on_the_results": {"notes": ["It is a half-metal in HSE06: the minority spin has a gap of 3.56 eV, with the Fermi level about 2.0 eV above the gap's lower edge.", "In r²SCAN+U it is a half-metal too.", "The remaining notes are on the crystal's structure and ground state.", "The crystal's relaxation moved far from the starting structure.", "The magnetic order is undecided, since the lowest states are too close to rank with confidence.", "The crystal comes out as a metal with its U, which suits insulators: a U favours moments, and an order of charges or orbitals that would open a gap can be missed."]}, "run_times": {"this_property": ["HSE06 single point with band energies, 2 runs (37 atoms, 36 k-points, bands at 7 k-points, spin-polarised): 3.4 to 6.8 min each on 32 vCPUs (Intel Xeon).", "PBEsol+U single point, 2 runs (37 atoms, 8 k-points, spin-polarised): 53 to 60 s each on 4 vCPUs (Intel Xeon).", "PBEsol+U search for the lowest filling of the orbitals (37 atoms, 8 k-points, spin-polarised, light settings): 1.7 min on 4 vCPUs (Intel Xeon).", "Together these used 5.7 vCPU-hours."]}}